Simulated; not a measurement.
{"formula": "Li3Au3In2", "space_group": "R3m", "property": "electric field gradients and quadrupole couplings", "method": {"name": "r²SCAN", "program": "dft", "known_error": "These runs use's own PAW data, which differ from the ground state's."}, "notes": ["The gradients are for atoms at rest. Vzz is the tensor's principal value of largest size. A coupling is the size of eQVzz/h, for the isotope's tabulated quadrupole moment Q (Stone, IAEA, INDC(NDS)-0833, 2021). A site's number counts its element's sites in the structure's order.", "Spin–orbit coupling is left out, which can move the gradients at and beside Au and In. In our tests it moved some heavy elements' by next to nothing, and Bi's in Bi₂Se₃ by over half."], "caution": "Some of these results are doubtful; see the notes after them.", "values": {"sites": {"Li1": {"Vzz_1e21_V_per_m2": 0.06, "asymmetry": 0.0, "isotope": "7Li", "quadrupole_coupling_size_MHz": 0.054, "highest_NQR_line_MHz": 0.027}, "Li2": {"Vzz_1e21_V_per_m2": -0.01}, "Li3": {"Vzz_1e21_V_per_m2": -0.05, "asymmetry": 0.0, "isotope": "7Li", "quadrupole_coupling_size_MHz": 0.05, "highest_NQR_line_MHz": 0.025}, "Au1": {"Vzz_1e21_V_per_m2": 1.9, "asymmetry": 0.0, "Vzz_axis": "along c (along its bonds to In and Li)", "isotope": "197Au", "quadrupole_coupling_size_MHz": 25.1, "highest_NQR_line_MHz": 12.6}, "Au2": {"Vzz_1e21_V_per_m2": 2.39, "asymmetry": 0.0, "Vzz_axis": "along c (along its bonds to In and Li)", "isotope": "197Au", "quadrupole_coupling_size_MHz": 31.6, "highest_NQR_line_MHz": 15.8}, "Au3": {"Vzz_1e21_V_per_m2": -2.33, "asymmetry": 0.0, "Vzz_axis": "along c (along its bonds to In and Li)", "isotope": "197Au", "quadrupole_coupling_size_MHz": 30.8, "highest_NQR_line_MHz": 15.4}, "In1": {"Vzz_1e21_V_per_m2": 2.0, "asymmetry": 0.0, "isotope": "115In", "quadrupole_coupling_size_MHz": 37.3, "highest_NQR_line_MHz": 6.22}, "In2": {"Vzz_1e21_V_per_m2": -1.67, "asymmetry": 0.0, "isotope": "115In", "quadrupole_coupling_size_MHz": 31.2, "highest_NQR_line_MHz": 5.2}}}, "structure": {"cell": {"a": 4.606, "c": 22.724}, "sites": [["Li", "3a", 0, 0, 0], ["Li", "3a", 0, 0, 0.1296], ["Li", "3a", 0, 0, 0.5067], ["Au", "3a", 0, 0, 0.3842], ["Au", "3a", 0, 0, 0.6281], ["Au", "3a", 0, 0, 0.8727], ["In", "3a", 0, 0, 0.2564], ["In", "3a", 0, 0, 0.751]], "relaxed_in": "r²SCAN", "starting_structure": "a calculated one from the Alexandria database"}, "ground_state": {"method": "r²SCAN", "program": "dft", "energy_above_hull_meV_per_atom": 11, "magnetic_order": "none"}, "notes_on_the_results": {"notes": ["At Au1, a coarser mesh of k-points changes the gradient by 7%.", "At Au2, a coarser mesh of k-points changes the gradient by 12%.", "By Löwdin's projections in the DFT code, Au1's d orbitals hold 9.71 electrons, and dxy + dx²−y² − (dxz + dyz)/2 − dz² is −0.01, with z along the axis of Vzz; Au2's d orbitals hold 9.73 electrons, and dxy + dx²−y² − (dxz + dyz)/2 − dz² is 0.00, with z along the axis of Vzz; Au3's d orbitals hold 9.75 electrons, and dxy + dx²−y² − (dxz + dyz)/2 − dz² is +0.01, with z along the axis of Vzz. These counts move charge from anions to cations, so they compare only between sites with like neighbours, and to about 0.03 electron. A positive imbalance makes Vzz more positive, but uneven p orbitals, which aren't counted, often outweigh it.", "The gradient at Au1, Au2 and Au3 is less sure than the known error says. Those of linear gold(I) were 11 to 38% too small, and those of square-planar gold(III) up to 1.9 mm/s off, most of all where the measured one is near zero.", "At Li1, Li2, Li3, In1 and In2, a coarser mesh of k-points may change the gradient by up to a quarter, or by 0.04 × 10²¹ V/m² where it is small.", "At Li2 the asymmetry comes out as 0.00, and 7Li's coupling and highest NQR line as 0.011 and 0.005 MHz. Only Vzz is given as a value, and it shows only that the gradient is near zero, since in a metal so small a one may be mostly the k-mesh's noise."]}, "run_times": {"this_property": ["r²SCAN single point with electric field gradients (8 atoms, 2,916 k-points): 2.9 min on 4 vCPUs (Intel Xeon).", "r²SCAN single point with electric field gradients on a coarser k-mesh as a check (8 atoms, 1,372 k-points): 66 s on 4 vCPUs (Intel Xeon).", "r²SCAN single point (8 atoms, 784 k-points): 31 s on 4 vCPUs (Intel Xeon).", "Together these used 18 vCPU-minutes."]}}